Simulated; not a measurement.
{"formula": "KInAs2O7", "space_group": "P-1", "property": "relaxed structure and formation energy", "method": {"name": "r²SCAN", "program": "dft", "known_error": "On oxides and halides in our tests, it missed measured formation enthalpies by 0.07 eV per atom and volumes by 1% on average. Its competing phases and elements may have used any of our builds. Put on one zero, their energies agreed within 0.13 meV per atom in nine of ten, but about one magnetic run in fifty ended in another state."}, "notes": ["A learned potential took the relaxation's first steps, and DFT finished it. No distortion of lower symmetry was looked for, except any that an order of spins or orbitals brings, so the crystal may be unstable against one.", "The hull is built from a list of measured and predicted phases of these elements, in the same method. Most of those were relaxed by a learned potential and then loosely by DFT, which in a few left the potential's cell as it was.", "A label such as K1 counts that element's sites, in the structure's order.", "The formation energy is relative to bcc K, tetragonal In, black As (not its usual form) and O₂ molecules.", "Our list of phases has no other structure of this formula, so none was compared.", "The gap in r²SCAN is typically 20 to 30% too narrow, by our tests."], "structure": {"cell": {"a": 7.729, "b": 8.57, "c": 10.51, "alpha": 88.49, "beta": 89.78, "gamma": 73.97}, "sites": [["K", "2i", 0.1547, 0.457, 0.1759], ["K", "2i", 0.1819, 0.9399, 0.3234], ["In", "2i", 0.2338, 0.7391, 0.908], ["In", "2i", 0.2349, 0.2301, 0.6008], ["As", "2i", 0.1227, 0.6687, 0.6062], ["As", "2i", 0.1617, 0.1482, 0.927], ["As", "2i", 0.4396, 0.3262, 0.8533], ["As", "2i", 0.4513, 0.7943, 0.6348], ["O", "2i", 0.0116, 0.2913, 0.0057], ["O", "2i", 0.0118, 0.7817, 0.4841], ["O", "2i", 0.0674, 0.7803, 0.7373], ["O", "2i", 0.0941, 0.4844, 0.6229], ["O", "2i", 0.1097, 0.1664, 0.772], ["O", "2i", 0.1922, 0.9651, -0.0051], ["O", "2i", 0.2683, 0.4923, 0.8648], ["O", "2i", 0.3345, 0.2661, 0.4144], ["O", "2i", 0.3323, 0.97, 0.5688], ["O", "2i", 0.3522, 0.6473, 0.5755], ["O", "2i", 0.366, 0.6553, 0.0907], ["O", "2i", 0.3731, 0.1839, 0.9516], ["O", "2i", 0.4543, 0.7734, 0.7939], ["O", "2i", 0.4658, 0.2484, 0.7069]], "relaxed_in": "r²SCAN", "before_relaxation": {"source": "a calculated one from the Materials Cloud three-dimensional crystals database, as copied in the data set Massive Atomic Diversity", "space_group": "P-1", "cell": {"a": 7.761, "b": 8.586, "c": 10.506, "alpha": 88.28, "beta": 89.73, "gamma": 73.97}, "sites": [["K", "2i", 0.1555, 0.4545, 0.1747], ["K", "2i", 0.1809, 0.9397, 0.3224], ["In", "2i", 0.2336, 0.7394, 0.9088], ["In", "2i", 0.2356, 0.229, 0.6004], ["As", "2i", 0.1217, 0.6671, 0.6073], ["As", "2i", 0.1624, 0.1454, 0.9282], ["As", "2i", 0.4394, 0.327, 0.8526], ["As", "2i", 0.4508, 0.7942, 0.6347], ["O", "2i", 0.0097, 0.2958, 0.0046], ["O", "2i", 0.0122, 0.7842, 0.4816], ["O", "2i", 0.0645, 0.784, 0.7395], ["O", "2i", 0.0865, 0.481, 0.6253], ["O", "2i", 0.1119, 0.1564, 0.7696], ["O", "2i", 0.1923, 0.961, 0.0034], ["O", "2i", 0.261, 0.4938, 0.863], ["O", "2i", 0.3295, 0.2687, 0.4124], ["O", "2i", 0.3293, 0.97, 0.5618], ["O", "2i", 0.3562, 0.6392, 0.5765], ["O", "2i", 0.3639, 0.6495, 0.0917], ["O", "2i", 0.378, 0.1799, 0.955], ["O", "2i", 0.4542, 0.7773, 0.7979], ["O", "2i", 0.4684, 0.246, 0.7035]]}}, "values": {"formation_energy_eV_per_atom": -1.666, "energy_above_hull_meV_per_atom": 0, "cohesive_energy_eV_per_atom": 4.29, "band_gap_eV": 3.59, "gap_is_direct": false, "least_direct_gap_eV": 3.62, "density_g_per_cm3": 4.13, "volume_Å3_per_atom": 15.2, "magnetic_order": "none", "dimensions_of_bonding": 3, "is_polar": false, "nearest_neighbours_Å": {"As–O": 1.66, "In–O": 2.11, "K–O": 2.69}, "neighbours": {"K1": "11 O at 2.73 to 3.46 Å", "K2": "10 O at 2.69 to 3.59 Å [1 more O at 4.00 Å]", "In1 and In2": "6 O at 2.11 to 2.19 Å [InO₆ octahedron, angles 81 to 107°]", "As1, As2, As3 and As4": "4 O at 1.66 to 1.77 Å [AsO₄ tetrahedron, angles 102 to 118°]", "O1": "1 As at 1.67 Å, 1 In at 2.18 Å (As–O–In 125°) and 2 K at 2.73 and 2.87 Å", "O2, O3 and O5": "1 As at 1.67 to 1.68 Å, 1 In at 2.14 to 2.18 Å (As–O–In 123 to 135°) and 2 K (1 at 2.69 to 2.85 and 1 at 3.12 to 3.37 Å)", "O4, O9 and O13": "1 As at 1.66 to 1.68 Å, 1 In at 2.16 to 2.18 Å (As–O–In 125 to 143°) and 1 K at 2.81 to 3.13 Å", "O6 and O7": "1 As at 1.66 Å, 1 In at 2.11 to 2.12 Å (As–O–In 129 to 137°) and 1 K at 3.21 to 3.46 Å", "O8 and O11": "1 As at 1.66 to 1.68 Å, 1 In at 2.15 to 2.19 Å (As–O–In 127 to 129°) and 2 K (1 at 2.79 to 3.07 and 1 at 3.48 to 3.51 Å)", "O10": "2 As at 1.76 and 1.77 Å (119° apart)", "O12": "2 As at 1.76 and 1.77 Å (120° apart) and 1 K at 3.46 Å", "O14": "1 As at 1.68 Å, 1 In at 2.15 Å (As–O–In 120°) and 1 K at 2.78 Å"}, "shortest_distances_of_other_pairs_Å": {"K–As": 3.48, "K–In": 3.82}, "lowest_mixture_of_other_formulas": [{"formula": "InAsO4", "space_group": "Pbcn", "share_of_atoms": 0.545, "formation_energy_eV_per_atom": -1.599, "structure_is_from": "our own calculations"}, {"formula": "KAsO3", "space_group": "Pbcn", "share_of_atoms": 0.455, "formation_energy_eV_per_atom": -1.671, "structure_is_from": "the Materials Project"}], "energy_above_that_mixture_meV_per_atom": -35}, "notes_on_the_results": {"notes": ["Through its 6 O, each In shares corners with 6 As. Through its 4 O, each As shares corners with 3 In and 1 As (As–O–As 119 to 120°). That count leaves out K.", "The relaxed crystal is itself among the listed phases, one built by analogy with a form of RbInAs₂O₇.", "No moments survive from a start with parallel spins.", "The band gap is indirect, from the zone-boundary point k = (0.5, 0.5, 0) to Γ. The least direct gap lies at Γ. Here k is in the reciprocal axes of the conventional cell."]}, "run_times": {"relaxation_and_ground_state": ["The learned potential PET-MAD, first guess at the structure, which DFT may not use (44 atoms): 31 s on 4 vCPUs (AMD EPYC).", "r²SCAN single point, 2 runs (44 atoms): 18 s (18 k-points, spin-polarised) and 23 s (60 k-points) on 16 vCPUs (AMD EPYC).", "r²SCAN relaxation (44 atoms, 18 k-points, 7 steps): 25 s on 16 vCPUs (AMD EPYC).", "r²SCAN single point with band energies, 2 runs (44 atoms, 18 k-points): 28 s (bands at 38 k-points) and 31 s (bands at 64 k-points) on 16 vCPUs (AMD EPYC).", "Together these used 35 vCPU-minutes."]}}